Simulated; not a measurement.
{"formula": "V3(P2O7)2", "space_group": "P-1", "property": "altermagnetism and spin splitting", "method": {"name": "r²SCAN+U+rVV10 (U = 1 eV on V)", "program": "dft", "known_error": "Its classing of a given order agreed with a second analysis for all 137 antiferromagnets in our tests, so it is as sure as the calculated order and structure."}, "notes": ["These values belong to the calculated collinear order, which may well not be the real one, and another order would have others.", "In the calculated order, spins are opposed in all of the V2–V3 pairs at 3.08 Å and in none of the V1–V3 pairs at 3.32 Å. An element's sites are numbered as they come in the structure. The real crystal's pattern can be another.", "The remaining notes are on the crystal's structure and ground state.", "In our tests on oxides, the gap in r²SCAN with a U missed measured ones by 0.5 eV on average, and was about as often too wide as too narrow.", "r²SCAN+U+rVV10 can choose the wrong magnetic order, or give one to a crystal that really has none."], "caution": "The crystal's structure or ground state is in some doubt; see the notes after the results.", "values": {"is_altermagnet": false, "largest_spin_moment_within_a_sphere_μB": 2.27}, "structure": {"cell": {"a": 5.168, "b": 6.482, "c": 14.942, "alpha": 83.96, "beta": 79.67, "gamma": 73.89}, "sites": [["V", "2i", -0.047, 0.1833, 0.335], ["V", "2i", 0.1474, 0.799, 0.0866], ["V", "2i", 0.2836, 0.4319, 0.818], ["P", "2i", 0.1089, 0.6557, 0.3044], ["P", "2i", 0.2684, 0.2962, 0.0395], ["P", "2i", 0.4264, 0.8973, 0.8121], ["P", "2i", 0.3347, 0.3203, 0.4475], ["O", "2i", 0.0783, 0.4841, 0.7161], ["O", "2i", -0.0434, 0.8745, 0.3318], ["O", "2i", 0.0845, 0.4886, 0.092], ["O", "2i", 0.1176, 0.1285, 0.0359], ["O", "2i", 0.2418, 0.1228, 0.8321], ["O", "2i", 0.2678, 0.7567, 0.7818], ["O", "2i", 0.3677, 0.7946, 0.5842], ["O", "2i", 0.1671, 0.1784, 0.4225], ["O", "2i", 0.2622, 0.3991, 0.5391], ["O", "2i", 0.2987, 0.1106, 0.2394], ["O", "2i", 0.311, 0.6706, 0.2123], ["O", "2i", 0.2997, 0.5248, 0.3695], ["O", "2i", 0.4115, 0.3615, 0.9464], ["O", "2i", 0.4697, 0.7978, 0.9134]], "relaxed_in": "r²SCAN+U+rVV10 (U = 1 eV on V)", "starting_structure": "a calculated one from the Materials Project"}, "ground_state": {"method": "r²SCAN+U+rVV10", "program": "dft", "energy_above_hull_meV_per_atom": 94, "magnetic_order": "antiferromagnetic", "kind_of_order_is_decided_in_this_method": false}, "notes_on_the_results": {"notes": ["It isn't an altermagnet, since an inversion takes one spin's atoms to the other's, which makes the two spins' bands the same at every k-point. None of the orders that were searched is one.", "The remaining notes are on the crystal's structure and ground state.", "The crystal's relaxation moved far from the starting structure.", "Another structure of this formula, one built by analogy with a form of Mn₃P₄O₁₄, in space group P-1 too but with its atoms arranged differently, lies 5 meV per atom below the crystal.", "The magnetic order is undecided, since the lowest states are too close to rank with confidence."]}}